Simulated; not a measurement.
{"formula": "LaCuO2", "space_group": "R-3m", "property": "a calculation that gave no result", "of": {"calculation": "a search for hops in a learned potential", "settings": {"ion": "Cu", "by": "interstitial"}}, "method": {"name": "a search for hops in a learned potential, for the crystal as relaxed in r²SCAN", "program": "UPET 0.3.1, and the DFT code"}, "notes": ["The remaining notes are on the crystal's structure and ground state.", "r²SCAN binds monovalent Cu in oxides too weakly against divalent Cu and the metal, by about 0.1 eV for each Cu atom in our test against measurement. So it makes Cu₂O unstable against CuO and Cu, though the real one is stable.", "r²SCAN puts Cu's and Ag's filled d levels too high, so such a compound's gap is typically 0.8 to 1.5 eV too narrow, and can close."], "structure": {"cell": {"a": 3.853, "c": 16.889}, "sites": [["La", "3a", 0, 0, 0], ["Cu", "3b", 0, 0, 0.5], ["O", "6c", 0, 0, 0.3937]], "relaxed_in": "r²SCAN", "starting_structure": "a measured one from the Crystallography Open Database"}, "ground_state": {"method": "r²SCAN", "program": "dft", "energy_above_hull_meV_per_atom": 19, "magnetic_order": "none"}, "notes_on_the_results": {"notes": ["No barrier is given for interstitial Cu in all three directions, since the search in the learned potential failed to reach the saddle of a hop that may decide the barrier, and a second search, in PET-OMat, gave no sound path either. So DFT had no sound path to calculate. The search ran in the learned potential PET-MAD, in a supercell of 64 atoms that repeats every 10.5 Å, with the crystal's lattice held. The interstitial and its saddles were then relaxed again in a cell of 256 atoms (16.9 Å), whose energies are given. The potential has no notion of charge. The interstitial can rest in several forms. Form A is at (0.67, 0.33, 0.11), with 3 O at 2.22 Å, 1 more O at 3.04 Å and 3 La at 3.09 Å. Form B, which is 0.57 eV higher, is a pair of Cu atoms 2.48 Å apart that share one Cu site. Energies are counted from the interstitial's lowest form. The interstitial's lowest hops are one from form A to form A, of 2.87 Å, with its saddle at 0.47 eV in the smaller cell; one from form A to form B, in which 2 atoms move together, by 1.30 and 1.23 Å, at 0.61 eV; one from form B to form B, in which the interstitial only turns in place, 2 atoms moving by 1.25 and 1.23 Å, at 0.67 eV; one from form A to form B, in which 2 atoms move together, by 2.15 and 1.25 Å, at 0.68 eV; one from form A to form A, in which 2 atoms move together, by 2.40 and 2.40 Å, at 0.91 eV. A saddle that is given only for the smaller cell couldn't be followed into the larger. Of 31 candidate hops, 21 were followed to a saddle, and 14 of those proved to be several hops in a row. As the potential relaxes them, without DFT, the hops that it followed to a saddle cross the crystal in all three directions at 2.57 eV, which is at best an upper limit. That figure doesn't count as a value. Halfway along, and roughly relaxed by the potential in the smaller cell, one hop whose saddle wasn't reached lies at 0.66 eV. The search broke down there, so that is no result. Its band had its highest image at 7.16 eV when given up, which is no result either. The search was then repeated with PET-OMat as the potential. As the potential relaxes them, without DFT, the hops that it followed to a saddle cross the crystal in all three directions at 2.76 eV, which is at best an upper limit. That figure doesn't count as a value. Halfway along, and roughly relaxed by the potential in the smaller cell, one hop whose saddle wasn't reached lies at 0.71 eV. The search broke down there, so that is no result. Its band had its highest image at 9.01 eV when given up, which is no result either. Every barrier, place, length and energy here, but the perfect crystal's, comes from structures that the learned potential relaxed and DFT didn't. Fixed settings of the search for hops, unless a run says otherwise: BFGS relaxes the defect's forms to 0.015 eV/Å or for 150 steps, whichever comes first. Each hop is first relaxed halfway along, in up to 5 of the roomiest ways past the atoms in between. Only hops that may bear on a barrier, and a few more, get a band, by one of those ways. Another way gets one only if its middle lies below that band's top, so a lower way can be missed. A band starts with 5 to 9 images between its ends, and has springs of 1 eV/Å² and the improved tangent. FIRE moves it to 0.3 eV/Å or for 25 steps, and then, with its top image climbing and looser limits for the others, to 0.04 eV/Å or for 80 steps. A band that passes a resting place is split there. A top image that hasn't settled is then moved on its own, by BFGS. A hop is given up if its ends relax to other places, if over 0.12 eV/Å is left on its top image, or if an atom jumps over 2.2 Å between images. In a larger cell BFGS relaxes each form and saddle to 0.01 eV/Å or for 110 steps, with a saddle kept from moving along its band. Any band still running 120 minutes into the search is stopped, and so is any relaxation at 180 minutes. In the supercell the potential has 0.47 eV for the saddle that limits its own easiest path, and on the same structures, with no atom moved, a second potential, PET-OMat, has 0.40 eV."]}, "run_times": {"this_calculation": ["The learned potential PET-MAD, relaxations and nudged elastic bands for an interstitial's hops, then single points of the smaller cell in PET-OMat (65 atoms, at least 21 paths, minima and saddles relaxed again with 257 atoms): 89 min on 16 vCPUs (AMD EPYC).", "The learned potential PET-OMat, relaxations and nudged elastic bands for an interstitial's hops, then single points of the smaller cell in PET-MAD (65 atoms, at least 21 paths, minima and saddles relaxed again with 257 atoms): 70 min on 16 vCPUs (AMD EPYC).", "Together these used 42 vCPU-hours."]}}